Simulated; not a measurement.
{"formula": "Ba2P2S6", "space_group": "P2_1/c", "property": "refractive index and optical absorption", "method": {"name": "r²SCAN+rVV10 by independent particles, moved to HSE06's gap, without excitons, local fields, phonons or spin–orbit coupling", "program": "dft", "known_error": "In our tests on 54 crystals with direct gaps over 1.2 eV, it missed the refractive index measured below the gap by 3% on average, while Abbe numbers were about a quarter too high, and absorption near the edge was often only half the measured."}, "notes": ["Local fields, which are strong in a molecule or a molecular ion, would lower the index most along its bonds, and can halve the birefringence.", "Coordinates of k are in the reciprocal axes of the conventional cell.", "The remaining notes are on the crystal's structure and ground state.", "The gap in r²SCAN+rVV10 is typically 20 to 30% too narrow, by our tests."], "structure": {"cell": {"a": 6.737, "b": 7.566, "c": 11.957, "beta": 123.18}, "sites": [["Ba", "4e", 0.2101, 0.0933, 0.2497], ["P", "4e", 0.1067, 0.6155, 0.0609], ["S", "4e", 0.1371, 0.2054, 0.9624], ["S", "4e", 0.283, 0.7024, 0.9784], ["S", "4e", 0.3136, 0.5268, 0.2507]], "relaxed_in": "r²SCAN+rVV10", "starting_structure": "a measured one from the Crystallography Open Database"}, "values": {"refractive_index_at_long_wavelengths": 2.22, "electronic_permittivity": 4.92, "refractive_index_at_589_nm": 2.3, "refractive_index_at_589_nm_by_polarisation": {"along b": 2.24, "at 49° from a": 2.3, "at 16° from c": 2.36}, "birefringence_at_long_wavelengths": 0.107, "birefringence_at_589_nm": 0.117, "abbe_number": 21, "onset_of_direct_absorption_at_1_per_μm_eV": 4.42, "onset_above_band_gap_eV": 0.12, "onset_of_direct_absorption_at_10_per_μm_eV": 4.53, "direct_absorption_at_589_nm_per_μm": 0, "efficiency_of_an_ideal_solar_cell_0.5_μm_thick_by_direct_absorption_percent": 0.0}, "ground_state": {"method": "r²SCAN+rVV10", "program": "dft", "energy_above_hull_meV_per_atom": 0, "magnetic_order": "none"}, "notes_on_the_results": {"notes": ["Every transition is moved up by 0.75 eV, which makes the least direct gap 4.30 eV, as in HSE06. That is also its band gap.", "The transition across r²SCAN+rVV10's least direct gap, at the zone-boundary point k = (0.5, 0, 0), is weak: its Kane energy 2|p|²/m is 0.40 eV, as a mean over polarisations. The first transition at that point whose mean Kane energy is 1 eV or more lies 0.18 eV higher.", "Some polarisation reaches 1 per μm at 4.33 eV, and at 4.46 eV all of them do, a spread of 0.13 eV.", "Up to 11 eV, the mean ε₂, smoothed, has peaks of 7.7 at 6.1 eV and 7.4 at 8.4 eV.", "The onsets share the error of HSE06's gap. In our tests on crystals other than halides to which it gave 4 to 6 eV, HSE06 missed 14 measured band gaps by 0.4 eV on average, nearly always too narrow, and 28 edges of absorption by as much, either way."]}, "run_times": {"this_property": ["HSE06 single point with band energies (20 atoms, 12 k-points, bands at 5 k-points): 1.7 min on 16 vCPUs (AMD EPYC).", "r²SCAN+rVV10 single point with independent-particle optics, 2 runs (20 atoms, 36 k-points): 15 s (1 k-point for the optics, 67 empty bands) and 1.8 min (113 empty bands) on 16 vCPUs (AMD EPYC).", "Together these used 59 vCPU-minutes."]}}